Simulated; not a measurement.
{"series": "dissociative adsorption, as the face changes (reaction: SiH₃Cl(g) → SiH₂Cl* + H*; crystal: Si; cover of the other sites: H)", "what_changes": "the face", "about": "These values are gathered from the members' own records, and the series may have further members that aren't given here. A pair of members is compared in the methods that have both. The methods disagree on it if two put it in opposite orders, each by more than any stated margin, and it's otherwise too close to tell if one is within that margin. Signs are counted likewise. A percentage is null where the mean size is within the margin. Agreement between methods doesn't show that they're right.", "quantities": [{"quantity": "the barrier from the lowest earlier minimum on the surface to the saddle, in eV", "methods_and_checks": [{"for": ["(001)-2×1 with rebonded SB steps, at two neighbouring rebonded atoms at a step's foot (bare Si and bare Si)", "(001)-2×1 with unrebonded SB steps, at two neighbouring atoms of a step's edge (bare Si and bare Si)", "(111), at two neighbouring top atoms (bare Si and bare Si)"], "about": "Plane-wave PAW DFT on slabs in the DFT code, with no zero-point terms. A learned potential proposed the structures, r²SCAN+rVV10 converged them, and any other method is a single point on those. This sort of step missed our check against measurements. Against 3 measured activation energies of hydrides' and HCl's sticking on Si(001) and Ge(001), with zero-point terms added and the lowest of our mechanisms for each, r²SCAN+rVV10 was off by 0.33 eV on average (98% of their mean size), and too low in each. On the same structures the error was 0.26 eV (77%) in HSE06-D3(BJ), 0.21 eV (62%) in rev-vdW-DF2, 0.19 eV (57%) in RPBE. An apparent activation energy of sticking is only a rough measure of the saddle's energy from the gas. RPBE has no dispersion term, so can put a state that dispersion binds, as it does a large adsorbed molecule, far too high. The methods' agreement is therefore also counted without it."}, {"for": ["(001)-2×1, at the two atoms of one dimer (bare Si and bare Si)", "(110), at two bonded surface atoms (bare Si and bare Si)"], "about": "Plane-wave PAW DFT on slabs in the DFT code, with no zero-point terms. A learned potential proposed the structures, r²SCAN+rVV10 converged them, and any other method is a single point on those. This sort of step missed our check against measurements. Against 3 measured activation energies of hydrides' and HCl's sticking on Si(001) and Ge(001), with zero-point terms added and the lowest of our mechanisms for each, r²SCAN+rVV10 was off by 0.33 eV on average (98% of their mean size), and too low in each. On the same structures the error was 0.26 eV (77%) in HSE06-D3(BJ), 0.21 eV (62%) in rev-vdW-DF2, 0.19 eV (57%) in RPBE. An apparent activation energy of sticking is only a rough measure of the saddle's energy from the gas. RPBE has no dispersion term, so can put a state that dispersion binds, as it does a large adsorbed molecule, far too high. The methods' agreement is therefore also counted without it. A value “on a cluster” is a hybrid's on the slab, corrected to the named method on a cluster that is cut from it, and so isn't independent of that hybrid's."}], "members": [{"member": "(001)-2×1 with rebonded SB steps, at two neighbouring rebonded atoms at a step's foot (bare Si and bare Si)", "note": "Its own record lists a doubt.", "r²SCAN+rVV10": 0.05, "HSE06-D3(BJ)": 0.02, "rev-vdW-DF2": -0.08, "RPBE": -0.06}, {"member": "(001)-2×1 with unrebonded SB steps, at two neighbouring atoms of a step's edge (bare Si and bare Si)", "note": "Its own record lists a doubt.", "r²SCAN+rVV10": 0.19, "HSE06-D3(BJ)": 0.16, "rev-vdW-DF2": -0.01, "RPBE": 0.18}, {"member": "(001)-2×1, at the two atoms of one dimer (bare Si and bare Si)", "r²SCAN+rVV10": 0.04, "CCSD(T) on a cluster": 0.13, "HSE06-D3(BJ)": 0.06, "rev-vdW-DF2": 0.1, "RPBE": 0.12, "ωB97M-V on a cluster": 0.13}, {"member": "(110), at two bonded surface atoms (bare Si and bare Si)", "r²SCAN+rVV10": 0.16, "CCSD(T) on a cluster": 0.28, "HSE06-D3(BJ)": 0.19, "rev-vdW-DF2": 0.24, "RPBE": 0.19, "ωB97M-V on a cluster": 0.29}, {"member": "(111), at two neighbouring top atoms (bare Si and bare Si)", "r²SCAN+rVV10": 0.09, "HSE06-D3(BJ)": 0.09, "rev-vdW-DF2": -0.08, "RPBE": 0.0}], "agreement": {"margin": 0.03, "all methods but RPBE and CCSD(T) on a cluster and ωB97M-V on a cluster": {"on_each_member's_sign": {"agree": 2, "disagree": 2, "too_close_to_tell": 1}, "on_each_pair's_order": {"agree": 5, "disagree": 2, "too_close_to_tell": 3}}, "all methods": {"on_each_member's_sign": {"agree": 2, "disagree": 2, "too_close_to_tell": 1}, "on_each_pair's_order": {"agree": 5, "disagree": 2, "too_close_to_tell": 3}}, "HSE06-D3(BJ) against r²SCAN+rVV10": {"on_each_member's_sign": {"agree": 4, "disagree": 0, "too_close_to_tell": 1}, "on_each_pair's_order": {"agree": 7, "disagree": 0, "too_close_to_tell": 3}, "mean_difference": -0.002, "mean_absolute_difference_as_percent_of_the_mean_size": 20.8, "mean_absolute_difference_in_changes_between_members_as_percent_of_their_mean_size": 41.5}, "rev-vdW-DF2 against r²SCAN+rVV10": {"on_each_member's_sign": {"agree": 2, "disagree": 2, "too_close_to_tell": 1}, "on_each_pair's_order": {"agree": 5, "disagree": 2, "too_close_to_tell": 3}, "mean_difference": -0.072, "mean_absolute_difference_as_percent_of_the_mean_size": 120.8, "mean_absolute_difference_in_changes_between_members_as_percent_of_their_mean_size": 192.7}, "RPBE against r²SCAN+rVV10": {"on_each_member's_sign": {"agree": 3, "disagree": 1, "too_close_to_tell": 1}, "on_each_pair's_order": {"agree": 7, "disagree": 1, "too_close_to_tell": 2}, "mean_difference": -0.02, "mean_absolute_difference_as_percent_of_the_mean_size": 60.4, "mean_absolute_difference_in_changes_between_members_as_percent_of_their_mean_size": 122.0}, "CCSD(T) on a cluster against r²SCAN+rVV10": {"on_each_member's_sign": {"agree": 2, "disagree": 0}, "on_each_pair's_order": {"agree": 1, "disagree": 0}, "mean_difference": 0.105, "mean_absolute_difference_as_percent_of_the_mean_size": 105.0, "mean_absolute_difference_in_changes_between_members_as_percent_of_their_mean_size": 25.0}, "ωB97M-V on a cluster against r²SCAN+rVV10": {"on_each_member's_sign": {"agree": 2, "disagree": 0}, "on_each_pair's_order": {"agree": 1, "disagree": 0}, "mean_difference": 0.11, "mean_absolute_difference_as_percent_of_the_mean_size": 110.0, "mean_absolute_difference_in_changes_between_members_as_percent_of_their_mean_size": 33.3}}}, {"quantity": "the largest rise on the whole way from the reactants to the products, any desorption included, in eV", "methods_and_checks": [{"for": ["(001)-2×1 with rebonded SB steps, at two neighbouring rebonded atoms at a step's foot (bare Si and bare Si)", "(001)-2×1 with unrebonded SB steps, at two neighbouring atoms of a step's edge (bare Si and bare Si)", "(111), at two neighbouring top atoms (bare Si and bare Si)"], "about": "Plane-wave PAW DFT on slabs in the DFT code, with no zero-point terms. A learned potential proposed the structures, r²SCAN+rVV10 converged them, and any other method is a single point on those. This sort of step missed our check against measurements. Against 3 measured activation energies of hydrides' and HCl's sticking on Si(001) and Ge(001), with zero-point terms added and the lowest of our mechanisms for each, r²SCAN+rVV10 was off by 0.33 eV on average (98% of their mean size), and too low in each. On the same structures the error was 0.26 eV (77%) in HSE06-D3(BJ), 0.21 eV (62%) in rev-vdW-DF2, 0.19 eV (57%) in RPBE. An apparent activation energy of sticking is only a rough measure of the saddle's energy from the gas. RPBE has no dispersion term, so can put a state that dispersion binds, as it does a large adsorbed molecule, far too high. The methods' agreement is therefore also counted without it."}, {"for": ["(001)-2×1, at the two atoms of one dimer (bare Si and bare Si)", "(110), at two bonded surface atoms (bare Si and bare Si)"], "about": "Plane-wave PAW DFT on slabs in the DFT code, with no zero-point terms. A learned potential proposed the structures, r²SCAN+rVV10 converged them, and any other method is a single point on those. This sort of step missed our check against measurements. Against 3 measured activation energies of hydrides' and HCl's sticking on Si(001) and Ge(001), with zero-point terms added and the lowest of our mechanisms for each, r²SCAN+rVV10 was off by 0.33 eV on average (98% of their mean size), and too low in each. On the same structures the error was 0.26 eV (77%) in HSE06-D3(BJ), 0.21 eV (62%) in rev-vdW-DF2, 0.19 eV (57%) in RPBE. An apparent activation energy of sticking is only a rough measure of the saddle's energy from the gas. RPBE has no dispersion term, so can put a state that dispersion binds, as it does a large adsorbed molecule, far too high. The methods' agreement is therefore also counted without it. A value “on a cluster” is a hybrid's on the slab, corrected to the named method on a cluster that is cut from it, and so isn't independent of that hybrid's."}], "members": [{"member": "(001)-2×1 with rebonded SB steps, at two neighbouring rebonded atoms at a step's foot (bare Si and bare Si)", "note": "Its own record lists a doubt.", "r²SCAN+rVV10": 0.05, "HSE06-D3(BJ)": 0.02, "rev-vdW-DF2": 0.0, "RPBE": 0.1}, {"member": "(001)-2×1 with unrebonded SB steps, at two neighbouring atoms of a step's edge (bare Si and bare Si)", "note": "Its own record lists a doubt.", "r²SCAN+rVV10": 0.19, "HSE06-D3(BJ)": 0.16, "rev-vdW-DF2": 0.0, "RPBE": 0.39}, {"member": "(001)-2×1, at the two atoms of one dimer (bare Si and bare Si)", "r²SCAN+rVV10": 0.04, "CCSD(T) on a cluster": 0.13, "HSE06-D3(BJ)": 0.06, "rev-vdW-DF2": 0.1, "RPBE": 0.12, "ωB97M-V on a cluster": 0.13}, {"member": "(110), at two bonded surface atoms (bare Si and bare Si)", "r²SCAN+rVV10": 0.16, "CCSD(T) on a cluster": 0.28, "HSE06-D3(BJ)": 0.19, "rev-vdW-DF2": 0.24, "RPBE": 0.32, "ωB97M-V on a cluster": 0.29}, {"member": "(111), at two neighbouring top atoms (bare Si and bare Si)", "r²SCAN+rVV10": 0.09, "HSE06-D3(BJ)": 0.09, "rev-vdW-DF2": 0.0, "RPBE": 0.15}], "agreement": {"margin": 0.03, "all methods but RPBE and CCSD(T) on a cluster and ωB97M-V on a cluster": {"on_each_member's_sign": {"agree": 2, "disagree": 0, "too_close_to_tell": 3}, "on_each_pair's_order": {"agree": 3, "disagree": 2, "too_close_to_tell": 5}}, "all methods": {"on_each_member's_sign": {"agree": 2, "disagree": 0, "too_close_to_tell": 3}, "on_each_pair's_order": {"agree": 3, "disagree": 3, "too_close_to_tell": 4}}, "HSE06-D3(BJ) against r²SCAN+rVV10": {"on_each_member's_sign": {"agree": 4, "disagree": 0, "too_close_to_tell": 1}, "on_each_pair's_order": {"agree": 7, "disagree": 0, "too_close_to_tell": 3}, "mean_difference": -0.002, "mean_absolute_difference_as_percent_of_the_mean_size": 20.8, "mean_absolute_difference_in_changes_between_members_as_percent_of_their_mean_size": 41.5}, "rev-vdW-DF2 against r²SCAN+rVV10": {"on_each_member's_sign": {"agree": 2, "disagree": 0, "too_close_to_tell": 3}, "on_each_pair's_order": {"agree": 3, "disagree": 2, "too_close_to_tell": 5}, "mean_difference": -0.038, "mean_absolute_difference_as_percent_of_the_mean_size": 88.7, "mean_absolute_difference_in_changes_between_members_as_percent_of_their_mean_size": 168.3}, "RPBE against r²SCAN+rVV10": {"on_each_member's_sign": {"agree": 5, "disagree": 0}, "on_each_pair's_order": {"agree": 7, "disagree": 0, "too_close_to_tell": 3}, "mean_difference": 0.11, "mean_absolute_difference_as_percent_of_the_mean_size": 103.8, "mean_absolute_difference_in_changes_between_members_as_percent_of_their_mean_size": 97.6}, "CCSD(T) on a cluster against r²SCAN+rVV10": {"on_each_member's_sign": {"agree": 2, "disagree": 0}, "on_each_pair's_order": {"agree": 1, "disagree": 0}, "mean_difference": 0.105, "mean_absolute_difference_as_percent_of_the_mean_size": 105.0, "mean_absolute_difference_in_changes_between_members_as_percent_of_their_mean_size": 25.0}, "ωB97M-V on a cluster against r²SCAN+rVV10": {"on_each_member's_sign": {"agree": 2, "disagree": 0}, "on_each_pair's_order": {"agree": 1, "disagree": 0}, "mean_difference": 0.11, "mean_absolute_difference_as_percent_of_the_mean_size": 110.0, "mean_absolute_difference_in_changes_between_members_as_percent_of_their_mean_size": 33.3}}}, {"quantity": "the saddle's energy from the gas, in eV", "methods_and_checks": [{"for": ["(001)-2×1 with rebonded SB steps, at two neighbouring rebonded atoms at a step's foot (bare Si and bare Si)", "(001)-2×1 with unrebonded SB steps, at two neighbouring atoms of a step's edge (bare Si and bare Si)", "(111), at two neighbouring top atoms (bare Si and bare Si)"], "about": "Plane-wave PAW DFT on slabs in the DFT code, with no zero-point terms. A learned potential proposed the structures, r²SCAN+rVV10 converged them, and any other method is a single point on those. This sort of step missed our check against measurements. Against 3 measured activation energies of hydrides' and HCl's sticking on Si(001) and Ge(001), with zero-point terms added and the lowest of our mechanisms for each, r²SCAN+rVV10 was off by 0.33 eV on average (98% of their mean size), and too low in each. On the same structures the error was 0.26 eV (77%) in HSE06-D3(BJ), 0.21 eV (62%) in rev-vdW-DF2, 0.19 eV (57%) in RPBE. An apparent activation energy of sticking is only a rough measure of the saddle's energy from the gas. RPBE has no dispersion term, so can put a state that dispersion binds, as it does a large adsorbed molecule, far too high. The methods' agreement is therefore also counted without it."}, {"for": ["(001)-2×1, at the two atoms of one dimer (bare Si and bare Si)", "(110), at two bonded surface atoms (bare Si and bare Si)"], "about": "Plane-wave PAW DFT on slabs in the DFT code, with no zero-point terms. A learned potential proposed the structures, r²SCAN+rVV10 converged them, and any other method is a single point on those. This sort of step missed our check against measurements. Against 3 measured activation energies of hydrides' and HCl's sticking on Si(001) and Ge(001), with zero-point terms added and the lowest of our mechanisms for each, r²SCAN+rVV10 was off by 0.33 eV on average (98% of their mean size), and too low in each. On the same structures the error was 0.26 eV (77%) in HSE06-D3(BJ), 0.21 eV (62%) in rev-vdW-DF2, 0.19 eV (57%) in RPBE. An apparent activation energy of sticking is only a rough measure of the saddle's energy from the gas. RPBE has no dispersion term, so can put a state that dispersion binds, as it does a large adsorbed molecule, far too high. The methods' agreement is therefore also counted without it. A value “on a cluster” is a hybrid's on the slab, corrected to the named method on a cluster that is cut from it, and so isn't independent of that hybrid's."}], "members": [{"member": "(001)-2×1 with rebonded SB steps, at two neighbouring rebonded atoms at a step's foot (bare Si and bare Si)", "note": "Its own record lists a doubt.", "r²SCAN+rVV10": -0.26, "HSE06-D3(BJ)": -0.44, "rev-vdW-DF2": -0.46, "RPBE": 0.04}, {"member": "(001)-2×1 with unrebonded SB steps, at two neighbouring atoms of a step's edge (bare Si and bare Si)", "note": "Its own record lists a doubt.", "r²SCAN+rVV10": -0.1, "HSE06-D3(BJ)": -0.28, "rev-vdW-DF2": -0.3, "RPBE": 0.39}, {"member": "(001)-2×1, at the two atoms of one dimer (bare Si and bare Si)", "r²SCAN+rVV10": -0.38, "CCSD(T) on a cluster": -0.21, "HSE06-D3(BJ)": -0.51, "rev-vdW-DF2": -0.28, "RPBE": 0.12, "ωB97M-V on a cluster": -0.33}, {"member": "(110), at two bonded surface atoms (bare Si and bare Si)", "r²SCAN+rVV10": -0.29, "CCSD(T) on a cluster": -0.11, "HSE06-D3(BJ)": -0.37, "rev-vdW-DF2": -0.17, "RPBE": 0.32, "ωB97M-V on a cluster": -0.18}, {"member": "(111), at two neighbouring top atoms (bare Si and bare Si)", "r²SCAN+rVV10": -0.18, "HSE06-D3(BJ)": -0.33, "rev-vdW-DF2": -0.39, "RPBE": 0.15}], "agreement": {"margin": 0.03, "all methods but RPBE and CCSD(T) on a cluster and ωB97M-V on a cluster": {"on_each_member's_sign": {"agree": 5, "disagree": 0}, "on_each_pair's_order": {"agree": 4, "disagree": 4, "too_close_to_tell": 2}}, "all methods": {"on_each_member's_sign": {"agree": 0, "disagree": 5}, "on_each_pair's_order": {"agree": 4, "disagree": 4, "too_close_to_tell": 2}}, "HSE06-D3(BJ) against r²SCAN+rVV10": {"on_each_member's_sign": {"agree": 5, "disagree": 0}, "on_each_pair's_order": {"agree": 9, "disagree": 0, "too_close_to_tell": 1}, "mean_difference": -0.144, "mean_absolute_difference_as_percent_of_the_mean_size": 59.5, "mean_absolute_difference_in_changes_between_members_as_percent_of_their_mean_size": 37.3}, "rev-vdW-DF2 against r²SCAN+rVV10": {"on_each_member's_sign": {"agree": 5, "disagree": 0}, "on_each_pair's_order": {"agree": 4, "disagree": 4, "too_close_to_tell": 2}, "mean_difference": -0.078, "mean_absolute_difference_as_percent_of_the_mean_size": 68.6, "mean_absolute_difference_in_changes_between_members_as_percent_of_their_mean_size": 143.3}, "RPBE against r²SCAN+rVV10": {"on_each_member's_sign": {"agree": 0, "disagree": 5}, "on_each_pair's_order": {"agree": 6, "disagree": 2, "too_close_to_tell": 2}, "mean_difference": 0.446, "mean_absolute_difference_as_percent_of_the_mean_size": 184.3, "mean_absolute_difference_in_changes_between_members_as_percent_of_their_mean_size": 117.9}, "CCSD(T) on a cluster against r²SCAN+rVV10": {"on_each_member's_sign": {"agree": 2, "disagree": 0}, "on_each_pair's_order": {"agree": 1, "disagree": 0}, "mean_difference": 0.175, "mean_absolute_difference_as_percent_of_the_mean_size": 52.2, "mean_absolute_difference_in_changes_between_members_as_percent_of_their_mean_size": 11.1}, "ωB97M-V on a cluster against r²SCAN+rVV10": {"on_each_member's_sign": {"agree": 2, "disagree": 0}, "on_each_pair's_order": {"agree": 1, "disagree": 0}, "mean_difference": 0.08, "mean_absolute_difference_as_percent_of_the_mean_size": 23.9, "mean_absolute_difference_in_changes_between_members_as_percent_of_their_mean_size": 66.7}}}, {"quantity": "the adsorption energy, in eV", "methods_and_checks": [{"for": ["(001)-2×1 with rebonded SB steps, at two neighbouring rebonded atoms at a step's foot (bare Si and bare Si)", "(001)-2×1 with unrebonded SB steps, at two neighbouring atoms of a step's edge (bare Si and bare Si)", "(111), at two neighbouring top atoms (bare Si and bare Si)"], "about": "Plane-wave PAW DFT on slabs in the DFT code, with no zero-point terms. A learned potential proposed the structures, r²SCAN+rVV10 converged them, and any other method is a single point on those. This sort of step missed our check against measurements. Against 3 measured activation energies of hydrides' and HCl's sticking on Si(001) and Ge(001), with zero-point terms added and the lowest of our mechanisms for each, r²SCAN+rVV10 was off by 0.33 eV on average (98% of their mean size), and too low in each. On the same structures the error was 0.26 eV (77%) in HSE06-D3(BJ), 0.21 eV (62%) in rev-vdW-DF2, 0.19 eV (57%) in RPBE. An apparent activation energy of sticking is only a rough measure of the saddle's energy from the gas. RPBE has no dispersion term, so can put a state that dispersion binds, as it does a large adsorbed molecule, far too high. The methods' agreement is therefore also counted without it."}, {"for": ["(001)-2×1, at the two atoms of one dimer (bare Si and bare Si)", "(110), at two bonded surface atoms (bare Si and bare Si)"], "about": "Plane-wave PAW DFT on slabs in the DFT code, with no zero-point terms. A learned potential proposed the structures, r²SCAN+rVV10 converged them, and any other method is a single point on those. This sort of step missed our check against measurements. Against 3 measured activation energies of hydrides' and HCl's sticking on Si(001) and Ge(001), with zero-point terms added and the lowest of our mechanisms for each, r²SCAN+rVV10 was off by 0.33 eV on average (98% of their mean size), and too low in each. On the same structures the error was 0.26 eV (77%) in HSE06-D3(BJ), 0.21 eV (62%) in rev-vdW-DF2, 0.19 eV (57%) in RPBE. An apparent activation energy of sticking is only a rough measure of the saddle's energy from the gas. RPBE has no dispersion term, so can put a state that dispersion binds, as it does a large adsorbed molecule, far too high. The methods' agreement is therefore also counted without it. A value “on a cluster” is a hybrid's on the slab, corrected to the named method on a cluster that is cut from it, and so isn't independent of that hybrid's."}], "members": [{"member": "(001)-2×1 with rebonded SB steps, at two neighbouring rebonded atoms at a step's foot (bare Si and bare Si)", "note": "Its own record lists a doubt.", "r²SCAN+rVV10": -0.31, "HSE06-D3(BJ)": -0.46, "rev-vdW-DF2": -0.37, "RPBE": 0.1}, {"member": "(001)-2×1 with unrebonded SB steps, at two neighbouring atoms of a step's edge (bare Si and bare Si)", "note": "Its own record lists a doubt.", "r²SCAN+rVV10": -0.29, "HSE06-D3(BJ)": -0.44, "rev-vdW-DF2": -0.3, "RPBE": 0.21}, {"member": "(001)-2×1, at the two atoms of one dimer (bare Si and bare Si)", "r²SCAN+rVV10": -0.42, "CCSD(T) on a cluster": -0.34, "HSE06-D3(BJ)": -0.56, "rev-vdW-DF2": -0.39, "RPBE": 0.01, "ωB97M-V on a cluster": -0.46}, {"member": "(110), at two bonded surface atoms (bare Si and bare Si)", "r²SCAN+rVV10": -0.45, "CCSD(T) on a cluster": -0.39, "HSE06-D3(BJ)": -0.57, "rev-vdW-DF2": -0.41, "RPBE": 0.12, "ωB97M-V on a cluster": -0.47}, {"member": "(111), at two neighbouring top atoms (bare Si and bare Si)", "r²SCAN+rVV10": -0.27, "HSE06-D3(BJ)": -0.42, "rev-vdW-DF2": -0.3, "RPBE": 0.15}], "agreement": {"margin": 0.03, "all methods but RPBE and CCSD(T) on a cluster and ωB97M-V on a cluster": {"on_each_member's_sign": {"agree": 5, "disagree": 0}, "on_each_pair's_order": {"agree": 6, "disagree": 0, "too_close_to_tell": 4}}, "all methods": {"on_each_member's_sign": {"agree": 0, "disagree": 4, "too_close_to_tell": 1}, "on_each_pair's_order": {"agree": 4, "disagree": 1, "too_close_to_tell": 5}}, "HSE06-D3(BJ) against r²SCAN+rVV10": {"on_each_member's_sign": {"agree": 5, "disagree": 0}, "on_each_pair's_order": {"agree": 7, "disagree": 0, "too_close_to_tell": 3}, "mean_difference": -0.142, "mean_absolute_difference_as_percent_of_the_mean_size": 40.8, "mean_absolute_difference_in_changes_between_members_as_percent_of_their_mean_size": 14.3}, "rev-vdW-DF2 against r²SCAN+rVV10": {"on_each_member's_sign": {"agree": 5, "disagree": 0}, "on_each_pair's_order": {"agree": 6, "disagree": 0, "too_close_to_tell": 4}, "mean_difference": -0.006, "mean_absolute_difference_as_percent_of_the_mean_size": 9.8, "mean_absolute_difference_in_changes_between_members_as_percent_of_their_mean_size": 53.1}, "RPBE against r²SCAN+rVV10": {"on_each_member's_sign": {"agree": 0, "disagree": 4, "too_close_to_tell": 1}, "on_each_pair's_order": {"agree": 5, "disagree": 0, "too_close_to_tell": 5}, "mean_difference": 0.466, "mean_absolute_difference_as_percent_of_the_mean_size": 133.9, "mean_absolute_difference_in_changes_between_members_as_percent_of_their_mean_size": 81.6}, "CCSD(T) on a cluster against r²SCAN+rVV10": {"on_each_member's_sign": {"agree": 2, "disagree": 0}, "on_each_pair's_order": {"agree": 0, "disagree": 0, "too_close_to_tell": 1}, "mean_difference": 0.07, "mean_absolute_difference_as_percent_of_the_mean_size": 16.1, "mean_absolute_difference_in_changes_between_members_as_percent_of_their_mean_size": 66.7}, "ωB97M-V on a cluster against r²SCAN+rVV10": {"on_each_member's_sign": {"agree": 2, "disagree": 0}, "on_each_pair's_order": {"agree": 0, "disagree": 0, "too_close_to_tell": 1}, "mean_difference": -0.03, "mean_absolute_difference_as_percent_of_the_mean_size": 6.9, "mean_absolute_difference_in_changes_between_members_as_percent_of_their_mean_size": 66.7}}}, {"quantity": "the reaction energy, in eV", "methods_and_checks": [{"for": ["(001)-2×1 with rebonded SB steps, at two neighbouring rebonded atoms at a step's foot (bare Si and bare Si)", "(001)-2×1 with unrebonded SB steps, at two neighbouring atoms of a step's edge (bare Si and bare Si)", "(111), at two neighbouring top atoms (bare Si and bare Si)"], "about": "Plane-wave PAW DFT on slabs in the DFT code, with no zero-point terms. A learned potential proposed the structures, r²SCAN+rVV10 converged them, and any other method is a single point on those. This sort of step missed our check against measurements. Against 3 measured activation energies of hydrides' and HCl's sticking on Si(001) and Ge(001), with zero-point terms added and the lowest of our mechanisms for each, r²SCAN+rVV10 was off by 0.33 eV on average (98% of their mean size), and too low in each. On the same structures the error was 0.26 eV (77%) in HSE06-D3(BJ), 0.21 eV (62%) in rev-vdW-DF2, 0.19 eV (57%) in RPBE. An apparent activation energy of sticking is only a rough measure of the saddle's energy from the gas. RPBE has no dispersion term, so can put a state that dispersion binds, as it does a large adsorbed molecule, far too high. The methods' agreement is therefore also counted without it."}, {"for": ["(001)-2×1, at the two atoms of one dimer (bare Si and bare Si)", "(110), at two bonded surface atoms (bare Si and bare Si)"], "about": "Plane-wave PAW DFT on slabs in the DFT code, with no zero-point terms. A learned potential proposed the structures, r²SCAN+rVV10 converged them, and any other method is a single point on those. This sort of step missed our check against measurements. Against 3 measured activation energies of hydrides' and HCl's sticking on Si(001) and Ge(001), with zero-point terms added and the lowest of our mechanisms for each, r²SCAN+rVV10 was off by 0.33 eV on average (98% of their mean size), and too low in each. On the same structures the error was 0.26 eV (77%) in HSE06-D3(BJ), 0.21 eV (62%) in rev-vdW-DF2, 0.19 eV (57%) in RPBE. An apparent activation energy of sticking is only a rough measure of the saddle's energy from the gas. RPBE has no dispersion term, so can put a state that dispersion binds, as it does a large adsorbed molecule, far too high. The methods' agreement is therefore also counted without it. A value “on a cluster” is a hybrid's on the slab, corrected to the named method on a cluster that is cut from it, and so isn't independent of that hybrid's."}], "members": [{"member": "(001)-2×1 with rebonded SB steps, at two neighbouring rebonded atoms at a step's foot (bare Si and bare Si)", "note": "Its own record lists a doubt.", "r²SCAN+rVV10": -2.57, "HSE06-D3(BJ)": -2.72, "rev-vdW-DF2": -2.55, "RPBE": -2.03}, {"member": "(001)-2×1 with unrebonded SB steps, at two neighbouring atoms of a step's edge (bare Si and bare Si)", "note": "Its own record lists a doubt.", "r²SCAN+rVV10": -2.37, "HSE06-D3(BJ)": -2.57, "rev-vdW-DF2": -2.38, "RPBE": -1.65}, {"member": "(001)-2×1, at the two atoms of one dimer (bare Si and bare Si)", "r²SCAN+rVV10": -2.44, "CCSD(T) on a cluster": -2.43, "HSE06-D3(BJ)": -2.55, "rev-vdW-DF2": -2.23, "RPBE": -1.78, "ωB97M-V on a cluster": -2.48}, {"member": "(110), at two bonded surface atoms (bare Si and bare Si)", "r²SCAN+rVV10": -2.42, "CCSD(T) on a cluster": -2.43, "HSE06-D3(BJ)": -2.52, "rev-vdW-DF2": -2.19, "RPBE": -1.63, "ωB97M-V on a cluster": -2.43}, {"member": "(111), at two neighbouring top atoms (bare Si and bare Si)", "r²SCAN+rVV10": -2.53, "HSE06-D3(BJ)": -2.7, "rev-vdW-DF2": -2.55, "RPBE": -1.98}], "agreement": {"margin": 0.03, "all methods but RPBE and CCSD(T) on a cluster and ωB97M-V on a cluster": {"on_each_member's_sign": {"agree": 5, "disagree": 0}, "on_each_pair's_order": {"agree": 6, "disagree": 2, "too_close_to_tell": 2}}, "all methods": {"on_each_member's_sign": {"agree": 5, "disagree": 0}, "on_each_pair's_order": {"agree": 6, "disagree": 2, "too_close_to_tell": 2}}, "HSE06-D3(BJ) against r²SCAN+rVV10": {"on_each_member's_sign": {"agree": 5, "disagree": 0}, "on_each_pair's_order": {"agree": 6, "disagree": 1, "too_close_to_tell": 3}, "mean_difference": -0.146, "mean_absolute_difference_as_percent_of_the_mean_size": 5.9, "mean_absolute_difference_in_changes_between_members_as_percent_of_their_mean_size": 51.0}, "rev-vdW-DF2 against r²SCAN+rVV10": {"on_each_member's_sign": {"agree": 5, "disagree": 0}, "on_each_pair's_order": {"agree": 6, "disagree": 2, "too_close_to_tell": 2}, "mean_difference": 0.086, "mean_absolute_difference_as_percent_of_the_mean_size": 4.0, "mean_absolute_difference_in_changes_between_members_as_percent_of_their_mean_size": 141.2}, "RPBE against r²SCAN+rVV10": {"on_each_member's_sign": {"agree": 5, "disagree": 0}, "on_each_pair's_order": {"agree": 8, "disagree": 0, "too_close_to_tell": 2}, "mean_difference": 0.652, "mean_absolute_difference_as_percent_of_the_mean_size": 26.4, "mean_absolute_difference_in_changes_between_members_as_percent_of_their_mean_size": 131.4}, "CCSD(T) on a cluster against r²SCAN+rVV10": {"on_each_member's_sign": {"agree": 2, "disagree": 0}, "on_each_pair's_order": {"agree": 0, "disagree": 0, "too_close_to_tell": 1}, "mean_difference": 0.0, "mean_absolute_difference_as_percent_of_the_mean_size": 0.4, "mean_absolute_difference_in_changes_between_members_as_percent_of_their_mean_size": null}, "ωB97M-V on a cluster against r²SCAN+rVV10": {"on_each_member's_sign": {"agree": 2, "disagree": 0}, "on_each_pair's_order": {"agree": 0, "disagree": 0, "too_close_to_tell": 1}, "mean_difference": -0.025, "mean_absolute_difference_as_percent_of_the_mean_size": 1.0, "mean_absolute_difference_in_changes_between_members_as_percent_of_their_mean_size": null}}}]}